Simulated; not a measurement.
{"property": "adsorption energy beyond DFT", "adsorbate": "TiCl4", "adsorbate_name": "titanium tetrachloride", "adsorbate_formula": "Cl4Ti", "surface": "a free monolayer of WSe₂", "series": ["Adsorption of the compounds MCl4 on a free monolayer of WSe₂, changing the central atom M", "Adsorption of TiCl4 on layered materials, changing the material"], "definition": "The energy of the slab with one adsorbate, less those of the relaxed clean slab and the free adsorbate, so that a negative one means binding. It has no zero-point, thermal or spin–orbit term.", "slab": "The sheet has the bulk crystal's lattice, and one atom is held so that it can't drift. Its cell has 32 Se and 16 W, and one adsorbate on one side, which is 0.66 per nm².", "structures": "A value beyond DFT is from single points on r²SCAN+rVV10's lattice and structures, and not at its own minimum. The structure with the adsorbate is the lowest found in which it stays whole, from poses that learned potentials proposed. No atom of it is within bonding distance of the surface, and it has no ordinary hydrogen bond.", "methods": {"RPA": "Exact exchange and the RPA's correlation on PBEsol's orbitals, with PAW, cutoffs of 570 eV for the orbitals and 200 eV for the response, and the DFT code's own corrections for that cutoff and for the mesh. It takes the whole slab, without spin, in a cell 20 Å high, with the k-point (0.5, 0.5), and the free adsorbate in a box. rSE adds renormalised single excitations.", "the functionals": "Plane-wave PAW DFT, with a dipole correction and Gaussian smearing of 0.01 eV, extrapolated to none. r²SCAN+rVV10 relaxed the slabs at a cutoff of 570 eV with a shifted 2×2 mesh. rev-vdW-DF2, RPBE-D3, HSE06-D3 and ωB97M-V are self-consistent single points on those structures, at 510 eV (570 for ωB97M-V). D3 is the dftd3 library's, with zero damping for RPBE and Becke–Johnson damping for HSE06. The free adsorbate is in a box, at Γ. The DFT code's cutoffs are the middle of a smooth edge, and its single points have its search for lower electronic states. The slab's runs have no spin, and that with the adsorbate was tested for a magnetic state."}, "known_errors": {"beyond DFT": "This sort of face and adsorbate is unchecked against measurements. rSE can overshoot in bonds to a metal with an empty d shell, as it did by 0.23 eV (29%) against 13 measurements on TiO₂. In 76 adsorptions on covalent faces, mostly weak ones (with a median of 0.4 eV), correcting a cluster to CCSD(T) moved RPA+rSE by 0.03 eV (6%) on average, and the RPA alone lay 0.09 eV (17%) from the result. In tests of convergence alone, a finer mesh or a higher response cutoff moved the RPA by 0.01 eV (1%) on average.", "the functionals": "Against 9 measured energies of hydrocarbons, N₂ and CO on graphite or graphene, r²SCAN+rVV10 passed our check. It missed them by 0.01 eV on average (3% of their mean), and changes between like cases by 0.02 eV (7%). The other methods' errors in the energies were 6% in rev-vdW-DF2 and 6% in RPBE-D3. None of those adsorbates had Cl or Ti, so this case counts as unchecked. In 76 adsorptions of molecules on silicon and, less often, its oxide and nitride, mostly weak ones, the mean differences from our values corrected to CCSD(T) were 8% (0.05 eV) for r²SCAN+rVV10, 10% for rev-vdW-DF2, 12% for ωB97M-V, 15% for RPBE-D3 and 17% for HSE06-D3. In 70 random cases, two searches that were at least as thorough as this one differed by over 0.05 eV in five (by up to 1.2 eV, or about 50%), and in a sixth only one of them found a minimum with the molecule whole. So a lower structure is missed in a few per cent or more. In 25 cases, 1.3 to 2 times the area moved the energy by 0.02 eV on average (1%), and 0.19 at most. In 27 cases on nine crystalline faces, a slab half as thick again moved it by 0.01 eV on average (1%) and 0.08 at most, but on rutile TiO₂(110) the thickness moved it by up to 0.3 eV (12%)."}, "adsorption_energy_eV": {"RPA+rSE": -0.47, "RPA": -0.39, "r²SCAN+rVV10": -0.42, "rev-vdW-DF2": -0.39, "RPBE-D3": -0.52, "HSE06-D3": -0.77, "ωB97M-V": -0.51}, "agreement": "All the methods agree on the sign.", "parts_of_RPA+rSE_eV": {"without_correlation": 0.47, "RPA_correlation": -0.86, "single_excitations": -0.08}, "structure": {"about": "In Å, from the slab's nearest atom, with z along the outward normal.", "cell_ang": [[13.2, 0.0, 0.0], [-6.6, 11.431, 0.0], [0.0, 0.0, 24.0]], "adsorbate": ["Ti -3.29 -0.01 3.97", "Cl -3.29 -0.01 6.14", "Cl -3.29 -2.07 3.28", "Cl -1.50 1.01 3.28", "Cl -5.07 1.03 3.28"], "nearest_atoms_of_the_slab": ["Se 0.00 0.00 0.00", "Se -1.65 -2.86 0.00", "Se -4.96 -2.86 0.00", "Se -4.95 2.86 0.00", "Se -6.61 0.00 0.00", "Se -1.65 2.86 0.00", "Se -3.30 0.00 0.00", "Se -3.30 -5.71 0.00", "Se 1.65 2.86 0.00", "Se -8.25 2.86 0.00"]}, "run_times": ["the RPA on PBEsol's orbitals, in the DFT code, 2 runs (48 to 53 atoms): 57 to 58 s each on one H200.", "the RPA on PBEsol's orbitals, for the free adsorbate, in the DFT code (5 atoms): 21 s on one H200."]}